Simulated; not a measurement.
{"formula": "SiAsTe3", "space_group": "R-3", "property": "point defect", "of": {"defect": "Br on Te's site"}, "method": {"name": "r²SCAN+rVV10 supercell at one k-point, searched from several starting structures in PBEsol, corrected for its size, and set against HSE06's band edges", "program": "VASP 6.6.1, with our DFT code for the band edges and the permittivity, and pydefect 0.10.1 for the correction", "known_error": "Twenty donors' levels were 0.15 eV from measured ones on average, but the seven deeper than 0.1 eV were 0.4 off and the worst 1.4; formation energies were 0.5 eV off for Schottky and Frenkel pairs, nearly all in halides, and a like calculation of neutral oxygen vacancies was 0.8 eV off."}, "notes": ["Charges from +1 to −3 were calculated, in a supercell of 50 atoms whose images lie 10.7 Å apart. There, at one mean-value k-point, away from Γ, VASP relaxed 20 defect structures with PBEsol, and then, with r²SCAN+rVV10, the best at each charge that the defect held. A relaxation stops, often at its first step in the second functional, once it is predicted to gain under 4 meV more in the first or 8 meV in the second, and that gain is counted. One that runs out of steps may have up to 50 meV left. The size correction (after Kumagai and Oba) uses a static permittivity of 12 to 66 by axis.", "Only the nearest neighbours are listed, so longer bonds may be left out.", "The remaining notes are on the crystal's structure and ground state.", "Without spin–orbit coupling, a narrow gap in r²SCAN+rVV10 of a compound of Sb, Te, Hg or Tl can be too wide as well as too narrow.", "With spin–orbit coupling a gap in r²SCAN+rVV10 is usually too narrow, so it needn't be nearer the real one than the gap without."], "caution": "Some of these results are doubtful; see the notes after them.", "values": {"host_band_gap_eV": 1.03, "stable_charges": [1, -3], "further_charges_may_be_stable": true, "transition_levels": [{"charges": "+1/-3", "above_valence_band_eV": 0.53, "below_conduction_band_eV": 0.5}], "formation_energy_with_fermi_level_at_valence_band_top_eV": {"+1": 0.28, "-1": 1.7, "-3": 2.38}, "formation_energy_with_fermi_level_in_mid_gap_eV": 0.8, "growth_for_these_energies": {"favours_the_defect": "most", "chemical_potentials_from_elements_at_0_K_eV": {"Br": -1.08, "Te": 0.0}, "in_equilibrium_with": ["Br₂ gas at 1000 K and 1 bar", "elemental Te"]}}, "structure": {"cell": {"a": 6.964, "c": 21.235}, "sites": [["Si", "6c", 0, 0, 0.0537], ["As", "6c", 0, 0, 0.3317], ["Te", "18f", 0.0026, 0.3488, 0.9127]], "relaxed_in": "r²SCAN+rVV10", "starting_structure": "a guess, made by putting other elements into another crystal's structure, and relaxing or resizing it with learned potentials"}, "ground_state": {"method": "r²SCAN+rVV10", "program": "our DFT code", "energy_above_hull_meV_per_atom": 2, "magnetic_order": "none"}, "notes_on_the_results": {"notes": ["Aligned by the mean electrostatic potential, HSE06's valence-band top lies 0.15 eV below r²SCAN+rVV10's, and its conduction-band bottom 0.11 eV above r²SCAN+rVV10's, whose gap is 0.77 eV with the supercell's settings. These values leave out spin–orbit coupling, which narrows the ground state's gap by 0.11 eV. Unless it is said below, a deep level stays put while those edges move, so its depth changes by that edge's shift.", "The level (+1/−3) is where those two charges cross, but the charge −2 may be stable between them, since its hole might trap itself in so polar a crystal, and no distortion that would trap it was calculated. Whatever that state's energy, the charges −1 and −3 cross 0.34 eV above the valence-band top and 0.68 eV below the conduction-band bottom. The charge of +1 may not be stable at all, since the state at a charge of −2 may lie lower.", "At a charge of +1, it has 1 Si at 2.29 Å, where Te had 1 Si at 2.52 Å and 2 As at 2.90 to 2.97 Å (of which 2 As are now 3.36 to 3.43 Å away), and lies 0.4 Å off the site. At a charge of −3, it has 1 As at 2.56 Å, where Te had 1 Si at 2.52 Å and 2 As at 2.90 to 2.97 Å (of which 1 Si is now 3.32 Å away and 1 As is now 3.59 Å away), and lies 1.2 Å off the site, and one As atom has moved 1.8 Å towards the defect's site.", "At a charge of −1 it or the atoms near it can rearrange, but the best such structure that was found misses being stable by 0.36 eV where it comes nearest: it has 1 Si at 2.27 Å, where Te had 1 Si at 2.52 Å and 2 As at 2.90 to 2.97 Å (of which 2 As are now 3.37 to 3.40 Å away), and lies 0.8 Å off the site, and 2 As atoms have moved 0.7 Å off their sites.", "These energies put the crystal 2 meV per atom above its competing phases of other formulas, which is within the functional's error, so it is taken as level with them, which narrows the chemical potentials' range or fixes them.", "At a charge of −1 and −3 at least one starting structure didn't settle, or rearranged the whole cell, and is left out.", "These further numbers aren't settled. A state at a charge of −2 isn't counted, since a carrier might trap itself more deeply. If it is counted, then by r²SCAN+rVV10's own states, at +1, 0, −1, −2 and −3, without the trapped one, (−2/−3) lies 0.19 eV inside the valence band, and (+1/−3) lies 0.50 eV below the conduction-band bottom. The distortion that traps the electron costs 0.43 eV, so that its light would peak at 0.59 eV.", "With the Fermi level at the valence-band top, the formation energy is 1.30 eV at a charge of 0. By these runs that charge is never stable.", "Br₂ is taken as no richer than at 1000 K and 1 bar, and all else is at 0 K. With the Fermi level less than 0.23 eV below the conduction-band bottom its energy is below zero, so it would form until it had pushed the Fermi level back."]}, "run_times": {"this_property": ["Our DFT code, r²SCAN single point, 2 runs (10 atoms): 8 s (50 k-points) and 16 s (162 k-points) on 4 vCPUs (AMD EPYC).", "Our DFT code, r²SCAN single point with band energies, 2 runs (10 atoms, 98 k-points): 9 s (bands at 89 k-points) and 10 s (bands at 67 k-points) on 16 vCPUs (AMD EPYC).", "Our DFT code, r²SCAN single point with band energies, 3 runs (10 atoms): from 6 s (81 k-points, bands at 4 k-points) to 18 s (98 k-points, bands at 45 k-points) on 4 vCPUs (AMD EPYC), summing to 37 s.", "Our DFT code, HSE06 single point with band energies (10 atoms, 4×4×4 k-mesh, bands at 2 k-points): 3.4 min on 16 vCPUs (Intel Xeon).", "Our DFT code, r²SCAN DFPT Γ-point phonons, permittivity and Born charges with their ground state (10 atoms, 98 k-points, further k-points of its own for the field's response): 1.9 min on 16 vCPUs (AMD EPYC).", "pydefect, finite-size charge corrections, 27 runs: 2 to 5 s each on 4 vCPUs (AMD EPYC), summing to 87 s.", "Its runs, timed or not, include those on the perfect crystal, and any on an element, but not those behind its hull of competing phases."]}}